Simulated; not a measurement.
{"formula": "Sb2Te3", "space_group": "R-3m", "property": "phonon-limited carrier mobility", "of": {"carriers": "holes"}, "method": {"name": "An attempt at the iterated Boltzmann equation with all phonons and electron–phonon matrix elements in PBEsol at the structure given, dipoles and quadrupoles included, on bands that our own script fitted to HSE06's, with spin–orbit coupling in the bands but not in the permittivities", "program": "ABINIT 10.8.3, and our DFT code for HSE06's bands"}, "notes": ["The phonon that bends the layers is hard to interpolate, and our own script may have corrected it, which moved that phonon by 15 to 27% in two tests.", "The remaining notes are on the crystal's structure and ground state.", "The ground state's two gaps alone don't show whether spin–orbit coupling has inverted the bands.", "Without spin–orbit coupling, a narrow gap in r²SCAN+rVV10 of a compound of Sb, Te, Hg or Tl can be too wide as well as too narrow.", "With spin–orbit coupling a gap in r²SCAN+rVV10 is usually too narrow, unless the bands are inverted, so it needn't be nearer the real one than the gap without."], "caution": "Some of these results are doubtful; see the notes after them.", "structure": {"cell": {"a": 4.284, "c": 31}, "sites": [["Sb", "6c", 0, 0, 0.3971], ["Te", "3a", 0, 0, 0], ["Te", "6c", 0, 0, 0.2148]], "relaxed_in": "r²SCAN+rVV10", "starting_structure": "a measured one from the Crystallography Open Database"}, "values": {"drift_mobility_300K_cm2_per_V_s": null}, "measured": ["The measured hole mass is 0.11 ± 0.02 mₑ, in the basal plane, an in-plane cyclotron mass at the Fermi level, from Shubnikov–de Haas oscillations, on a film (Mohelsky et al., arXiv:2312.07402, 2023).", "The measured electronic permittivity is 51, in the basal plane, at 300 K (quoted by Richter et al., Physica Status Solidi B, 1977)."], "ground_state": {"method": "r²SCAN+rVV10", "program": "our DFT code", "energy_above_hull_meV_per_atom": 0, "magnetic_order": "none"}, "notes_on_the_results": {"notes": ["No value is given, since with spin–orbit coupling, PBEsol leaves only 0.18 eV between the valence and conduction states at the band edge, and may even have them in the wrong order, and since our fit of PBEsol's bands to HSE06's misses some of HSE06's levels near the edge by too much. The valleys that are named are PBEsol's, so their places and number may be wrong, above all if it inverts the bands.", "The run's numbers follow all the same, and may be far off. Its mobility at 300 K came out at 5,200 cm²/(V s) as a mean over directions, with 5,800 in the basal plane and 4,200 along c.", "Of the holes, 93% lie in one valley at Γ and 7% in six valleys near k = (0, 0.09, 1.09) in the cell's reciprocal vectors (166 meV further from the gap). The valleys' places and number are PBEsol's.", "Averaged over the holes at 300 K, their conductivity mass is 0.12 mₑ as a mean over directions and their density-of-states mass, for all the valleys together, 0.15 mₑ. The mobility and that conductivity mass imply that they lose their momentum every 350 fs.", "With PBEsol's gap widened by 0.01 eV, and without spin–orbit coupling, the electronic permittivity is 47.8 and the static one 120.5 as a mean over directions. The difference between their inverses, 0.013, and the polar phonons' energy set how strongly those of long wavelength scatter. The highest phonon has 21 meV. At shorter wavelengths the scattering keeps more of PBEsol's own screening.", "With a third as many wavevectors for the carriers, the mobility is 254% higher, so the value isn't converged.", "The remaining notes are on the crystal's structure and ground state.", "Learned potentials relaxed some other structures of this formula and put them higher, and DFT didn't calculate them, so one may still be lower."], "on_the_method": {"known_error": "It leaves out defects, dopants, polarons and two-phonon scattering, and our tests, in which ten mobilities came out 0.7 to 3.2 times those measured, had no run that failed a check, as this one did."}}, "run_times": {"this_property": ["ABINIT, PBEsol search for band valleys with its ground state (5 atoms, bands with spin–orbit coupling): 12 min on 32 vCPUs (AMD EPYC).", "ABINIT, PBEsol DFPT electron–phonon coupling with its ground state and iterative Boltzmann mobilities (5 atoms, 4×4×4 q-mesh, k-meshes up to 54×54×54 near the band edge, bands with spin–orbit coupling): 3.2 h on 60 vCPUs (Intel Xeon)."]}}